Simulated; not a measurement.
{"formula": "Y2Rh3In", "space_group": "P-3m1", "property": "relaxed structure and formation energy", "method": {"name": "r²SCAN", "program": "dft", "known_error": "On alloys and other crystals with few anions or none in our tests, it missed measured formation enthalpies by 0.05 eV per atom and volumes by 1.5% on average. Its competing phases and elements may have used any of our builds. Put on one zero, their energies agreed within 0.13 meV per atom in nine of ten, but about one magnetic run in fifty ended in another state."}, "notes": ["A learned potential took the relaxation's first steps, and DFT finished it. No distortion of lower symmetry was looked for, except any that an order of spins or orbitals brings, so the crystal may be unstable against one.", "The hull is built from a list of measured and predicted phases of these elements, in the same method. Most of those were relaxed by a learned potential and then loosely by DFT, which in a few left the potential's cell as it was.", "In our tests the cohesive energies of 22 transition metals missed by 0.4 eV per atom on average, and a compound carries its elements' errors in proportion.", "The states at the Fermi level are averaged over about 0.1 eV.", "A label such as Y1 counts that element's sites, in the structure's order.", "The formation energy is relative to hcp Y (ferromagnetic in r²SCAN, unlike the real metal; the moments lower that metal by about 40 meV per Y atom), fcc Rh and tetragonal In.", "Our list of phases has no other structure of this formula, so none was compared."], "values": {"formation_energy_eV_per_atom": -0.817, "energy_above_hull_meV_per_atom": 14, "cohesive_energy_eV_per_atom": 5.31, "band_gap_eV": 0.0, "states_at_fermi_level_per_eV_per_atom": 0.33, "unenhanced_sommerfeld_coefficient_mJ_per_K2_per_mol_of_atoms": 0.77, "density_g_per_cm3": 8.94, "volume_Å3_per_atom": 18.62, "magnetic_order": "none", "dimensions_of_bonding": 3, "is_polar": false, "nearest_neighbours_Å": {"Y–Rh": 2.79, "Rh–In": 2.81}, "neighbours": {"Y1": "8 Rh (6 at 2.90 and 2 at 2.92 Å) and 6 Y at 3.42 Å", "Y2": "8 Rh (2 at 2.85 and 6 at 2.88 Å) and 6 In at 3.33 Å", "Y3": "8 Rh at 2.79 to 3.06 Å, 3 In at 3.27 Å and 3 Y at 3.42 Å", "Rh1": "5 Y (1 at 2.85, 3 at 2.86 and 1 at 2.92 Å), 3 In at 2.89 Å and 6 Rh (3 at 3.34 and 3 at 3.35 Å)", "Rh2": "4 Y (1 at 2.79 and 3 at 2.88 Å), 4 In (1 at 2.81 and 3 at 2.90 Å) and 6 Rh (3 at 3.29 and 3 at 3.35 Å)", "Rh3": "1 In at 2.88 Å, 7 Y (3 at 2.90, 3 at 2.93 and 1 at 3.06 Å) and 6 Rh (3 at 3.34 and 3 at 3.37 Å)", "In": "8 Rh at 2.81 to 2.90 Å and 6 Y (3 at 3.27 and 3 at 3.33 Å)"}, "lowest_mixture_of_other_formulas": [{"formula": "YRh2In", "space_group": "Fm-3m", "share_of_atoms": 0.667, "formation_energy_eV_per_atom": -0.81, "structure_is_from": "the Materials Project"}, {"formula": "YRh", "space_group": "Pm-3m", "share_of_atoms": 0.333, "formation_energy_eV_per_atom": -0.874, "structure_is_from": "the Materials Project"}], "energy_above_that_mixture_meV_per_atom": 14}, "structure": {"cell": {"a": 4.728, "c": 11.545}, "sites": [["Y", "1a", 0, 0, 0], ["Y", "1b", 0, 0, 0.5], ["Y", "2d", "1/3", "2/3", 0.1788], ["Rh", "2c", 0, 0, 0.2527], ["Rh", "2d", "1/3", "2/3", 0.4208], ["Rh", "2d", "1/3", "2/3", 0.9141], ["In", "2d", "1/3", "2/3", 0.6646]], "relaxed_in": "r²SCAN", "before_relaxation": {"source": "a calculated one from the Alexandria database", "space_group": "P-3m1", "cell": {"a": 4.756, "c": 11.668}, "sites": [["Y", "1a", 0, 0, 0], ["Y", "1b", 0, 0, 0.5], ["Y", "2d", "1/3", "2/3", 0.1781], ["Rh", "2c", 0, 0, 0.2525], ["Rh", "2d", "1/3", "2/3", 0.4211], ["Rh", "2d", "1/3", "2/3", 0.9146], ["In", "2d", "1/3", "2/3", 0.6646]]}}, "notes_on_the_results": {"notes": ["The relaxed crystal is itself among the listed phases, one from Alexandria.", "No lower state came from starting with parallel spins."]}, "run_times": {"relaxation_and_ground_state": ["The learned potential PET-MAD, first guess at the structure, which DFT may not use (12 atoms): 13 s on 4 vCPUs (Intel Xeon).", "r²SCAN single point, 5 runs (12 atoms): from 4 s (144 k-points, light settings) to 38 s (144 k-points, spin-polarised, light settings) on 4 vCPUs, summing to 72 s.", "r²SCAN relaxation (12 atoms, 243 k-points, 5 steps): 20 s on 4 vCPUs (Intel Xeon 6975P-C).", "r²SCAN single point with band energies (12 atoms, 243 k-points, bands at 139 k-points): 44 s on 4 vCPUs (AMD EPYC).", "Together these used 9.9 vCPU-minutes."]}}